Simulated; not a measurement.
{"material": "amorphous Fe₈₂P₁₈", "nominal_atomic_percent": {"Fe": 82.0, "P": 18.0}, "how_its_cells_were_made": "The learned potential PET-OMat-S 1.0 cooled 4 melts of about 100 atoms (starting temperature 1500 to 1700 K) at 17 to 19 K/ps, with its pressure corrected to DFT's, to 45% of their starting temperature, and then to 300 K in a few ps. VASP, in r²SCAN at one k-point, with collinear spin from a ferromagnetic start, then relaxed each glass's atoms and volume at 0 K. So fast a quench leaves more disorder than a real glass has, and the composition may really crystallise or unmix.", "cell": "Number 4 of 4. One cell's values scatter about the glass's.", "atoms_in_the_cell": {"Fe": 82, "P": 18}, "structure": {"method": "A learned potential's quench, relaxed in r²SCAN by VASP.", "cubic_cell_side_angstrom": 10.598, "positions_angstrom": {"Fe": [[7.42, 1.63, 3.25], [5.39, 4.26, 9.38], [7.76, 0.12, 7.01], [8.86, 6.09, 5.08], [1.38, 1.93, 1.48], [2.34, 6.52, 6.78], [9.97, 1.54, 3.34], [7.48, 6.14, 7.16], [8.16, 3.47, 1.9], [1.53, 2.2, 6.76], [6.15, 4.45, 3.14], [4.13, 8.9, 7.92], [5.15, 4.28, 6.75], [6.0, 6.83, 1.52], [9.51, 7.65, 1.18], [3.81, 2.72, 8.05], [0.39, 7.58, 5.29], [3.11, 5.03, 8.96], [3.8, 7.71, 1.84], [9.13, 7.42, 9.08], [4.89, 1.18, 3.19], [3.77, 0.47, 9.1], [8.25, 1.96, 5.6], [10.4, 10.38, 5.96], [8.26, 10.13, 4.66], [2.23, 9.22, 6.04], [5.72, 2.85, 1.31], [0.66, 8.22, 7.65], [9.19, 1.57, 1.05], [7.11, 3.02, 7.7], [0.55, 6.14, 9.41], [5.02, 6.61, 7.55], [2.47, 6.6, 0.29], [10.17, 6.18, 7.14], [2.57, 7.24, 4.24], [4.85, 7.06, 9.92], [6.78, 0.7, 1.1], [4.15, 10.28, 4.98], [10.53, 6.01, 3.37], [2.27, 5.41, 2.59], [5.87, 6.11, 5.08], [3.54, 2.38, 5.27], [8.08, 0.96, 9.36], [5.72, 1.74, 9.66], [4.29, 5.05, 0.93], [3.66, 2.85, 10.54], [3.26, 8.98, 10.44], [9.07, 5.35, 0.42], [4.12, 0.77, 0.95], [8.72, 9.65, 0.1], [9.42, 3.94, 6.69], [1.47, 3.25, 3.76], [0.67, 8.67, 10.19], [8.8, 8.31, 6.43], [9.92, 1.64, 7.78], [2.87, 9.97, 2.65], [1.79, 0.89, 4.28], [5.82, 2.91, 4.9], [6.94, 8.35, 8.36], [10.52, 0.58, 10.05], [9.16, 3.82, 4.08], [9.54, 8.43, 3.58], [5.2, 8.26, 3.81], [1.34, 7.91, 2.17], [1.67, 2.1, 9.32], [1.75, 4.14, 0.41], [1.45, 10.44, 8.26], [5.71, 9.41, 10.47], [0.3, 10.16, 1.82], [7.67, 3.23, 10.1], [6.22, 8.92, 6.14], [3.62, 4.72, 4.72], [0.86, 4.12, 8.07], [5.44, 1.34, 6.88], [7.26, 8.69, 2.21], [3.58, 3.09, 2.57], [9.55, 9.75, 8.33], [8.08, 6.09, 2.66], [10.12, 3.1, 10.01], [0.82, 4.96, 5.38], [10.51, 3.9, 2.03], [7.05, 5.88, 9.48]], "P": [[7.45, 7.84, 4.39], [7.36, 7.83, 0.01], [4.14, 7.93, 5.81], [4.47, 6.03, 3.14], [2.75, 4.21, 6.71], [6.31, 0.57, 4.99], [5.16, 9.68, 2.06], [9.02, 4.91, 8.73], [6.71, 4.85, 0.85], [3.12, 0.62, 6.83], [2.56, 7.44, 8.87], [2.0, 0.16, 0.16], [1.07, 9.34, 4.0], [7.38, 4.32, 5.62], [0.52, 6.01, 1.14], [5.96, 10.38, 8.44], [10.51, 2.3, 5.36], [8.68, 10.4, 2.37]]}}, "density": {"method": "The volume that VASP's r²SCAN gave after the learned potential's quench.", "known_error": "Against 31 measured amorphous metals it was 3% high on average, and its root-mean-square error in a change was 9%.", "g_per_cm3": 7.17}}